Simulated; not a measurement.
{"formula": "In3GaO6", "space_group": "R-3", "property": "Bader charges", "method": {"name": "r²SCAN, with Bader's analysis of the density", "program": "our DFT code", "known_error": "In our tests on over 100 crystals, our DFT code's and VASP's mean charges of an element differed by 0.01 e in the median, and by about 0.3 e at most, in perchlorates, where our DFT code's match a calculation with all the electrons."}, "notes": ["A Bader charge is not an oxidation state: in a salt it's usually smaller, and in an alloy it also counts how the atoms share the space.", "Our own script averages the atoms' charges, and gives any maximum of the density on a bond between two like atoms of a non-metal or metalloid to those atoms.", "The remaining notes are on the crystal's structure and ground state.", "The gap of an oxide of Zn, Cd, In or tetravalent Sn in r²SCAN is often half the real one."], "values": {"mean_charges_e": {"In": 1.96, "Ga": 2.0, "O": -1.31}, "mean_basin_volumes_Å3": {"In": 12.2, "Ga": 7.0, "O": 13.1}}, "structure": {"cell": {"a": 8.94, "c": 10.577}, "sites": [["In", "18f", 0.0426, 0.2667, 0.2067], ["Ga", "3a", 0, 0, 0], ["Ga", "3b", 0, 0, 0.5], ["O", "18f", 0.0241, 0.2036, 0.4026], ["O", "18f", 0.0267, 0.185, 0.883]], "relaxed_in": "r²SCAN", "starting_structure": "a calculated one from the Alexandria database"}, "ground_state": {"method": "r²SCAN", "program": "our DFT code", "energy_above_hull_meV_per_atom": 20, "magnetic_order": "none"}, "run_times": {"this_property": ["Our DFT code, r²SCAN single point with Bader charges (20 atoms, 196 k-points): 15 s on 16 vCPUs (Intel Xeon)."]}}